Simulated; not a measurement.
{"formula": "NiRuGe2", "space_group": "Pmc2_1", "property": "optical response and colour of a metal", "method": {"name": "r²SCAN", "program": "dft", "known_error": "In our tests on 21 metals, its reflectance near 633 nm missed the measured one by 4 percentage points in the median, but by 19 to 28 in copper, TiN and AuAl₂, and in an earlier test by 38 in VN."}, "notes": ["The spectrum is that of independent particles, without local fields or spin–orbit coupling. The free electrons' damping isn't calculated, but taken as 0.1 eV. The transitions between bands are smeared by 0.1 eV, and their lifetimes, which would smooth peaks and dips, are left out.", "A reflectance is a flat surface's at normal incidence, and the colour is that of its mirror reflection in daylight. They and ε are means over polarisations. The film is free-standing and has that mean ε, and the sunlight is AM1.5G. The sphere is far smaller than the wavelength, and a value for a range is a mean over photon energy."], "caution": "Some of these results are doubtful; see the notes after them.", "structure": {"cell": {"a": 3.161, "b": 6.19, "c": 5.722}, "sites": [["Ni", "2a", 0, 0.0537, 0], ["Ru", "2b", 0.5, 0.4412, 0.006], ["Ge", "2a", 0, 0.3059, 0.3101], ["Ge", "2b", 0.5, 0.1758, 0.6923]], "relaxed_in": "r²SCAN", "starting_structure": "a calculated one from the Open Quantum Materials Database"}, "values": {"unscreened_plasma_energy_of_free_electrons_eV": null, "polarisation_of_plasmon_and_onset": "none, as they are those of the mean ε", "lowest_plasmon_eV": null, "interband_onset_eV": null, "reflectance_percent": {"450 nm": 46, "550 nm": 48, "633 nm": 50, "650 nm": 50}, "permittivity_at_633_nm": {"ε1": 8.1, "ε2": 18}, "interband_ε2": {"0.5 eV": 28, "0.75 eV": 32, "1 eV": 33, "1.25 eV": 27, "1.5 eV": 30, "2 eV": 18, "3 eV": 17, "5 eV": 13}, "colour_CIELAB": {"L*": 75, "a*": 0, "b*": 2, "C*": 2}, "sunlight_absorbed_by_an_opaque_piece_percent": 48, "daylight_through_a_10_nm_film_percent": 23, "width_of_hyperbolic_range_eV": 0.0, "absorption_of_a_small_sphere_in_water_um2_per_um3": {"400 to 700 nm": 11, "700 to 1350 nm": 3.6}, "mean_interband_ε2_from_800_to_2500_nm": 30}, "ground_state": {"method": "r²SCAN", "program": "dft", "energy_above_hull_meV_per_atom": 31, "magnetic_order": "none"}, "notes_on_the_results": {"notes": ["In this method it is a semimetal, whose few free carriers depend on how the Fermi level is smeared. Their plasma energy comes out about 1.3 eV (1.1 along a, 1.1 along b and 1.5 along c), which is too rough to count as a value, and the plasmon gets none either.", "Up to 8 eV, the mean ε₂ of the transitions between bands has a local peak of 35 at 0.9 eV. It is already over 1 at 0.3 eV, the lowest energy that is looked at, so no onset is given.", "At 633 nm, by axis, ε is −2.1 + 22i along a, 7.1 + 16i along b and 19 + 17i along c. Depending on the polarisation, it reflects 57% along a, 45% along b and 47% along c, a contrast of 12 points.", "The absorption of a small sphere of it in water has no strong, clear peak between 0.5 and 5 eV, but rises to 36 μm² per μm³ by 5 eV. The sphere's plasmon needs ε₁ near −3.5 and a small ε₂.", "From 1.74 eV to 2.11 eV, ε₁ is negative for one polarisation and positive for another, and that is the widest of several such stretches. But to count as hyperbolic it has to be larger in size than ε₂ in both, and no such range is 0.05 eV wide. Within that stretch it comes nearest at 1.84 eV, where ε is −4.0 + 29i along a, 3.7 + 17i along b and 17 + 14i along c."]}, "run_times": {"this_property": ["r²SCAN single point with independent-particle optics (8 atoms, 500 k-points, 119 bands, k·p interpolation between the k-points): 2.3 min on 4 vCPUs (AMD EPYC)."]}}